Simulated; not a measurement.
{"formula": "KNaAs2O6", "space_group": "C2/c", "property": "Bader charges", "method": {"name": "r²SCAN, with Bader's analysis of the density", "program": "our DFT code", "known_error": "In our tests on over 100 crystals, our DFT code's and VASP's mean charges of an element differed by 0.01 e in the median, and by about 0.3 e at most, in perchlorates, where our DFT code's match a calculation with all the electrons."}, "notes": ["A Bader charge is not an oxidation state: in a salt it's usually smaller, and in an alloy it also counts how the atoms share the space.", "Our own script averages the atoms' charges, and gives any maximum of the density on a bond between two like atoms of a non-metal or metalloid to those atoms.", "The remaining notes are on the crystal's structure and ground state.", "The gap in r²SCAN is typically 20 to 30% too narrow, by our tests."], "structure": {"cell": {"a": 10.882, "b": 11.253, "c": 4.894, "beta": 93.63}, "sites": [["K", "4e", 0, 0.107, 0.25], ["Na", "4e", 0, 0.7048, 0.25], ["As", "8f", 0.2183, 0.4116, 0.2562], ["O", "8f", 0.1252, 0.3049, 0.1557], ["O", "8f", 0.1314, 0.1028, 0.7385], ["O", "8f", 0.1733, 0.4528, 0.5868]], "relaxed_in": "r²SCAN", "starting_structure": "a calculated one from the Alexandria database"}, "values": {"mean_charges_e": {"K": 0.87, "Na": 0.91, "As": 2.77, "O": -1.22}, "mean_basin_volumes_Å3": {"K": 17.8, "Na": 9.6, "As": 8.5, "O": 17.5}}, "ground_state": {"method": "r²SCAN", "program": "our DFT code", "energy_above_hull_meV_per_atom": 29, "magnetic_order": "none"}, "run_times": {"this_property": ["Our DFT code, r²SCAN single point with Bader charges (20 atoms, 128 k-points): 22 s on 16 vCPUs (Intel Xeon)."]}}